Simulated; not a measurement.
{"formula": "SrCo2Zn3", "space_group": "P6/mmm", "property": "orbital make-up of the electronic states", "method": {"name": "r²SCAN, with Löwdin's projections of the states", "program": "our DFT code", "known_error": "In our tests on 61 crystals, our DFT code and VASP agreed within 0.05 eV on a centre and 1 point on a share nine times in ten, but another choice of orbitals often changes a share by 10 to 60% of itself, and typically moves a centre by 0.1 eV, or by 0.3 for an early metal's d and 0.7 for a metal's p."}, "notes": ["Our DFT code projects the states on free atoms' orbitals, made orthogonal by Löwdin's method, and our own script averages over energy, so counts and shares are approximate.", "A shell's centre is the mean energy of the middle 80% of its filled states, over all its element's atoms, and its marks are the means around their 10% and 90% points. Its count includes its share of the bonds, so a formally empty shell has one too.", "In our tests against measurement (in arXiv:1505.05245 and arXiv:2007.11150), r²SCAN put the d states of Zn and Cd 1.6 to 3.2 eV too high.", "Energies are from the Fermi level, and states are counted down to −12 eV, or −17 for Zn 3d. A shell may have gaps between its marks, so its centre is a mean and needn't be a level. Weight in a distant band can pull a mark far out, and the centre too.", "Densities of states are of both spins, and are converged to about 5%, except beside narrow peaks and in dips. Those at the Fermi level are averaged over about 0.1 eV, so beside a steep edge they take in its tail.", "The rest of the states lies in shells that aren't named, such as most elements' outer s, or in no orbital, as between the atoms. Most metals' empty p shells aren't projected on, so their neighbours' counts and shares take in part of that weight.", "The empty d shell of Sr is projected on for the shares, and not for the counts.", "The d shell of Sr is wide enough to take in part of the neighbours' states, so its weight at the Fermi level can be too high.", "The remaining notes are on the crystal's structure and ground state.", "r²SCAN puts the magnetic metals Cr, Fe and Co too low in energy beside many of their compounds, so one that has been made can seem unstable, most of all where that element is among its competing phases.", "r²SCAN can give a metal moments that are too large, or that the real one lacks, and can choose the wrong order."], "caution": "The crystal's structure or ground state is in some doubt; see the notes after the results.", "values": {"filled_shells": {"Co 3d": {"electrons_per_atom": 7.9, "centre_eV": -2.39, "lower_mark_eV": -3.7, "upper_mark_eV": -1.0}, "Zn 3d": {"electrons_per_atom": 10.0, "centre_eV": -7.46, "lower_mark_eV": -7.8, "upper_mark_eV": -7.1}}, "states_at_the_fermi_level_per_eV_per_atom": 0.33, "mean_states_per_eV_per_atom_in_ranges_from_the_fermi_level": {"−1.5 to 0 eV": 0.67, "−0.3 to 0 eV": 0.37, "0 to 0.3 eV": 0.37, "0 to 1.5 eV": 0.71}, "shares_at_the_fermi_level_percent": {"Co 3d": 46, "Sr 4d": 19, "Zn 3d": 1, "the rest": 34}, "states_at_the_fermi_level_per_eV_per_atom_of_its_element": {"Sr 4d": 0.38, "Co 3d": 0.46, "Zn 3d": 0.007}}, "structure": {"cell": {"a": 5.542, "c": 3.865}, "sites": [["Sr", "1a", 0, 0, 0], ["Co", "2c", "1/3", "2/3", 0], ["Zn", "3g", 0.5, 0, 0.5]], "relaxed_in": "r²SCAN", "starting_structure": "a calculated one from the Alexandria database"}, "ground_state": {"method": "r²SCAN", "program": "our DFT code", "energy_above_hull_meV_per_atom": 166, "magnetic_order": "antiferromagnetic", "kind_of_order_is_decided_in_this_method": false}, "notes_on_the_results": {"notes": ["Within 1.5 eV of the Fermi level the density of states, per eV and atom and averaged over about 0.1 eV, is highest (1.27) at −1.45 eV. Within 1.5 eV of the Fermi level it is lowest (0.32) at +0.10 eV.", "The remaining notes are on the crystal's structure and ground state.", "The magnetic order is undecided, since the lowest states are too close to rank with confidence.", "In its magnetic order, a distortion strains the crystal by up to 0.9% and shifts atoms by up to 0.03 Å, which is averaged out in the structure that is given."]}, "run_times": {"this_property": ["Our DFT code, r²SCAN single point with density of states, 2 runs (12 atoms, 252 k-points, 1,428-point k-mesh for the density of states, spin-polarised): 2.5 to 3.0 min each on 16 vCPUs (Intel Xeon).", "Of these, the runs added for the analysis of the shells (methods run: r²SCAN) used 49 vCPU-minutes.", "Of these, the runs added for the analysis of the Fermi level (methods run: r²SCAN) used 41 vCPU-minutes.", "A calculation may also rest on runs that weren't added for it."]}}